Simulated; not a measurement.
{"formula": "Ca2Au4ZnSn3", "space_group": "P-4m2", "property": "plasma frequency and Fermi velocity", "method": {"name": "r²SCAN", "program": "The DFT code and BoltzTraP2 26.3.1", "known_error": "In our tests on 28 metals, its plasma frequencies missed the measured ones by 13% in the median and were mostly too high, most of all in the magnets Fe and FeSn, at 1.7 and 2.6 times the measured."}, "notes": ["BoltzTraP2 interpolated the bands from 234 irreducible k-points. The sums over the Fermi surface are at 300 K, without spin–orbit coupling. The plasma frequency is Drude's, unscreened. All electrons are taken to have one mean free path λ, which isn't calculated. Correlations that make electrons heavier are left out."], "structure": {"cell": {"a": 4.494, "c": 11.403}, "sites": [["Ca", "2g", 0, 0.5, 0.2481], ["Au", "1a", 0, 0, 0], ["Au", "1b", 0.5, 0.5, 0], ["Au", "2g", 0, 0.5, 0.6305], ["Zn", "1c", 0.5, 0.5, 0.5], ["Sn", "1d", 0, 0, 0.5], ["Sn", "2g", 0, 0.5, 0.8622]], "relaxed_in": "r²SCAN", "starting_structure": "a calculated one from the Alexandria database"}, "values": {"plasma_frequency_eV": 5.06, "rms_fermi_velocity_1e5_m_per_s": 7.69, "resistivity_times_mean_free_path_1e-16_ohm_m2": 15.6, "lowest_plasma_frequency_eV": 4.81, "highest_plasma_frequency_eV": 5.18, "resistivity_times_mean_free_path_along_best_axis_1e-16_ohm_m2": 14.1, "resistivity_times_mean_free_path_along_worst_axis_1e-16_ohm_m2": 19.6}, "ground_state": {"method": "r²SCAN", "program": "dft", "energy_above_hull_meV_per_atom": 47, "magnetic_order": "none"}, "notes_on_the_results": {"notes": ["The plasma frequency is 5.18 eV in the ab plane and 4.81 along c, with a root mean square of 5.06. On their own k-mesh, these sums have 0.38 states per eV and atom at the Fermi level.", "The resistivity times λ is 14.1 × 10⁻¹⁶ Ω m² in the ab plane and 19.6 along c, with a harmonic mean of 15.6."]}, "run_times": {"this_property": ["r²SCAN single point with band energies (10 atoms, 196 k-points, bands at 45 k-points): 35 s on 4 vCPUs (AMD EPYC).", "r²SCAN single point with band energies, 4 runs (10 atoms, 196 k-points): from 17 s (bands at 105 k-points) to 44 s (bands at 320 k-points) on 16 vCPUs, summing to 2.0 min.", "BoltzTraP2, band interpolation and Boltzmann transport, 3 runs (10 atoms, 7 bands): from 7 s (45 irreducible k-points) to 9 s (234 irreducible k-points) on 4 vCPUs (Intel Xeon), summing to 25 s.", "Together these used 35 vCPU-minutes."]}}